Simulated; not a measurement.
{"material": "P-3m1 TiSe₂(0001) on Fm-3m YSe(100)", "family": "joints between two conductors", "design": {"substrate": "YSe", "film": "TiSe2", "fit": 1}, "method": "One abrupt interface between two stoichiometric slabs in vacuum, at 0 K, with the film strained to the substrate. Indices are on the axes of each space group's standard setting. Each crystal was relaxed beforehand in r²SCAN+rVV10 in VASP. The learned potential PET-MAD ranked its faces and endings, and with D3 chose the arrangement, and but for magnetic metals and some other magnets set the film's thinning and inner displacements and each slab's far face, which DFT holds as they are. r²SCAN+rVV10 in our DFT code (PAW, 480 eV, dipole correction) relaxed up to 6 Å on each side of the interface, and the same atoms of each slab alone, for up to three pairs of endings. The values are those of the pair with the highest work of separation less the cost of its two cuts, which is the potential's less what the bare slabs gain in DFT.", "check_against_measurements": {"summary": "The works were compared with published values for 30 pairs. The 6 pairs of solid elements, whose values rest on estimated surface energies, were 0.27 J/m² off (root mean square), but the 24 of a metal on a carbide, nitride or boride, mostly measured as liquid drops and then raised by 28% (the median by which the solid metals' calculated surface energies exceed their liquids' measured surface tensions), were 1.3 J/m² too high on average, and their differences hardly beat predicting none (1.15 against 1.26 J/m²). The work functions of 41 faces, nearly all of elements, were 0.31 eV off, and 0.11 eV too low on average. Works between other compounds, and the distance, are unchecked. About a fifth of the library was added after this comparison: most of its magnets, ordered alloys and semimetals, every crystal of over 24 atoms, and those with Pr, Nd or a noble gas.", "properties": {"work of separation": {"bar": "missed, with an error in a change of 1.18 J/m², against a bar of 0.45 and 1.44 for predicting no change", "least_change_taken_as_resolved": "1.45 J/m²"}, "contact potential": {"bar": "missed, with an error in a change of 0.41 eV, against a bar of 0.30 and 0.82 for predicting no change", "least_change_taken_as_resolved": "0.45 eV"}}}, "warnings": ["Nothing tests how far the two crystals would react in time, or whether this interface could be grown. Other faces, endings or oxygen contents can give very different values."], "caution": "Some of these results are doubtful; see the notes after them.", "substrate": {"formula": "YSe", "space_group": "Fm-3m", "lattice_lengths_A": [5.742, 5.742, 5.742], "face": "(100)", "cells_in_the_ending": 1, "outer_planes_before_relaxing": "YSe, YSe at 2.9 Å", "on_the_relaxed_bare_face": "each element's outermost atom lies at a depth of 0.0 Å for Se and 0.5 Å for Y", "bare_work_function_eV": 2.76}, "film": {"formula": "TiSe2", "space_group": "P-3m1", "lattice_lengths_A": [3.546, 3.546, 6.074], "face": "(0001)", "cells_in_the_ending": 1, "outer_planes_before_relaxing": "Se, Ti at 1.5 Å", "on_the_relaxed_bare_face": "each element's outermost atom lies at a depth of 0.0 Å for Se and 1.5 Å for Ti", "note": "The lattice lengths are the unstrained crystal's, and the bare levels the strained film's.", "bare_work_function_eV": 5.53}, "fit": "15 cells of TiSe₂(0001) on 10 of YSe(100), with [25-70] along [01-2], in 164.8 Å² and 190 atoms; the film is strained by +2.4% and −1.5% in the plane and +0.3% along its normal", "values": {"work_of_separation_J_per_m2": 1.37, "shortest_distance_across_A": 2.71, "contact_potential_eV": 2.77}, "standard_errors": {}, "definitions": {"work_of_separation_J_per_m2": "The energy to part the interface into two relaxed slabs, with the film still strained.", "shortest_distance_across_A": "The shortest distance between an atom of the substrate and one of the film.", "contact_potential_eV": "The film's work function less the substrate's, on the bare faces that join."}, "search": ["the learned potential PET-MAD, with D3's dispersion, relaxed 32 placings, and has a work of separation of 1.52 J/m² for this one", "YSe ends, before relaxing and in one cell of its face, in YSe, YSe at 2.9 Å", "TiSe₂ ends, before relaxing and in one cell of its face, in Se, Ti at 1.5 Å"], "other_endings": [], "bonding": "shortest distance across 2.71 Å (Se–Y, the film's atom first); contacts within 1.17 times their covalent radii and 0.7 Å of both atoms' shortest: Se–Y 14.0 per nm² at 2.71–3.17 Å", "structure": {"cell_A": [[4.06, 12.18, 0.0], [-12.18, 4.06, 0.0], [0.0, 0.0, 38.4]], "symbols": "Y Se Y Se Y Se Y Se Y Se Y Se Y Se Y Se Y Se Y Se Y Se Y Se Y Se Y Se Y Se Y Se Y Se Y Se Y Se Y Se Y Se Y Se Y Se Y Se Y Se Y Se Y Se Y Se Y Se Y Se Y Se Y Se Y Se Y Se Y Se Y Se Y Se Y Se Y Se Y Se Y Se Y Se Y Se Y Se Y Se Y Se Y Se Y Se Y Se Y Se Se Ti Se Se Ti Se Se Ti Se Se Ti Se Se Ti Se Se Ti Se Se Ti Se Se Ti Se Se Ti Se Se Ti Se Se Ti Se Se Ti Se Se Ti Se Se Ti Se Se Ti Se Se Ti Se Se Ti Se Se Ti Se Se Ti Se Se Ti Se Se Ti Se Se Ti Se Se Ti Se Se Ti Se Se Ti Se Se Ti Se Se Ti Se Se Ti Se Se Ti Se Se Ti Se", "substrate_atoms": 100, "positions_from_the_learned_potential_A": [[-8.12, 4.06, 7.75], [-6.09, 6.09, 7.35], [-6.09, 6.08, 10.32], [-8.12, 4.06, 10.47], [-8.12, 4.06, 13.26], [-6.09, 6.09, 13.26], [-6.09, 6.1, 16.04], [-8.12, 4.07, 16.17], [-8.13, 4.07, 19.07], [-6.08, 6.09, 18.87], [-8.12, 8.12, 7.75], [-6.09, 10.15, 7.35], [-6.09, 10.14, 10.32], [-8.12, 8.12, 10.47], [-8.12, 8.12, 13.26], [-6.09, 10.15, 13.26], [-6.09, 10.15, 16.09], [-8.11, 8.13, 16.2], [-8.01, 8.16, 19.95], [-6.08, 10.17, 18.97], [-8.12, 12.18, 7.75], [-6.09, 14.21, 7.35], [-6.09, 14.2, 10.32], [-8.12, 12.18, 10.47], [-8.12, 12.18, 13.26], [-6.09, 14.21, 13.26], [-6.09, 14.21, 16.04], [-8.12, 12.19, 16.21], [-8.04, 12.26, 19.99], [-6.11, 14.22, 18.88], [-4.06, 4.06, 7.75], [-2.03, 6.09, 7.35], [-2.03, 6.08, 10.32], [-4.06, 4.06, 10.47], [-4.06, 4.06, 13.26], [-2.03, 6.09, 13.26], [-2.01, 6.09, 16.08], [-4.05, 4.06, 16.2], [-4.04, 4.04, 19.16], [-1.93, 6.03, 18.94], [-4.06, 8.12, 7.75], [-2.03, 10.15, 7.35], [-2.03, 10.14, 10.32], [-4.06, 8.12, 10.47], [-4.06, 8.12, 13.26], [-2.03, 10.15, 13.26], [-2.04, 10.15, 16.09], [-4.06, 8.12, 16.21], [-4.16, 8.05, 19.98], [-2.16, 10.09, 18.96], [-4.06, 12.18, 7.75], [-2.03, 14.21, 7.35], [-2.03, 14.2, 10.32], [-4.06, 12.18, 10.47], [-4.06, 12.18, 13.26], [-6.09, 2.03, 13.26], [-2.04, 14.21, 16.05], [-4.07, 12.18, 16.21], [-4.13, 12.17, 19.96], [-2.07, 14.18, 18.89], [-8.12, 16.24, 7.75], [-10.15, 6.09, 7.35], [-10.15, 6.08, 10.32], [-8.12, 16.23, 10.47], [-0.0, 0.0, 13.26], [-10.15, 6.09, 13.26], [-10.15, 6.1, 16.05], [-0.01, 0.01, 16.22], [-0.04, 0.03, 19.19], [-10.12, 6.14, 18.89], [-0.0, 4.06, 7.75], [-10.15, 10.15, 7.35], [-10.15, 10.14, 10.32], [-0.0, 4.06, 10.47], [-0.0, 4.06, 13.26], [2.03, 6.09, 13.26], [-10.13, 10.15, 16.08], [0.01, 4.07, 16.21], [0.33, 4.21, 19.96], [-9.99, 10.24, 18.95], [-0.0, 8.12, 7.75], [2.03, 10.15, 7.35], [2.03, 10.14, 10.32], [-0.0, 8.12, 10.47], [-0.0, 8.12, 13.26], [2.03, 10.15, 13.26], [2.02, 10.15, 16.08], [-0.0, 8.12, 16.24], [-0.06, 8.1, 19.81], [1.93, 10.17, 18.95], [-0.0, 12.18, 7.75], [-2.03, 2.03, 7.35], [-2.03, 2.02, 10.32], [-0.0, 12.18, 10.47], [-0.0, 12.18, 13.26], [-2.03, 2.03, 13.26], [-2.03, 2.03, 16.1], [-0.02, 12.18, 16.23], [-0.23, 12.09, 19.88], [-2.05, 2.01, 18.98], [-6.29, 2.91, 31.05], [-6.22, 4.97, 29.54], [-4.51, 3.8, 28.03], [-6.35, 2.9, 24.98], [-6.28, 4.95, 23.5], [-4.53, 3.8, 21.94], [-2.77, 2.64, 31.05], [-2.7, 4.7, 29.54], [-1.0, 3.53, 28.03], [-2.82, 2.64, 25.08], [-2.83, 4.76, 23.64], [-1.14, 3.5, 22.13], [0.75, 2.37, 31.05], [0.82, 4.42, 29.54], [-9.66, 7.32, 28.03], [0.76, 2.34, 25.08], [0.7, 4.46, 23.67], [-9.81, 7.37, 21.98], [-4.12, 12.11, 31.05], [-4.06, 14.17, 29.54], [-2.35, 13.0, 28.03], [-4.14, 12.12, 25.05], [-4.08, 14.14, 23.48], [-2.27, 12.86, 21.96], [-0.6, 11.84, 31.05], [-4.6, 1.72, 29.54], [1.17, 12.73, 28.03], [-0.61, 11.85, 25.11], [-4.59, 1.73, 23.58], [1.23, 12.67, 22.12], [2.91, 11.57, 31.05], [-1.08, 1.45, 29.54], [-11.55, 4.34, 28.03], [2.95, 11.53, 25.14], [-1.05, 1.42, 23.67], [-11.62, 4.28, 21.96], [-5.75, 15.36, 31.05], [-9.74, 5.24, 29.54], [-8.03, 4.07, 28.03], [-5.73, 15.33, 25.01], [-9.77, 5.18, 23.51], [-8.08, 4.04, 21.88], [-6.02, 9.14, 31.05], [-5.95, 11.19, 29.54], [-4.24, 10.03, 28.03], [-6.1, 9.1, 25.13], [-6.0, 11.14, 23.67], [-4.24, 10.04, 22.02], [-2.5, 8.86, 31.05], [-2.43, 10.92, 29.54], [-0.73, 9.75, 28.03], [-2.55, 8.86, 25.15], [-2.42, 10.89, 23.68], [-0.65, 9.79, 22.01], [1.02, 8.59, 31.05], [1.09, 10.65, 29.54], [2.79, 9.48, 28.03], [0.98, 8.55, 25.16], [1.11, 10.61, 23.72], [2.74, 9.41, 22.1], [-7.64, 12.38, 31.05], [-7.57, 14.44, 29.54], [-5.87, 13.27, 28.03], [-7.67, 12.34, 25.11], [-7.59, 14.4, 23.61], [-5.95, 13.11, 21.97], [-4.39, 5.89, 31.05], [-4.33, 7.94, 29.54], [-2.62, 6.78, 28.03], [-4.52, 5.89, 25.08], [-4.37, 7.97, 23.66], [-2.69, 6.84, 22.07], [-0.88, 5.62, 31.05], [-0.81, 7.67, 29.54], [0.9, 6.51, 28.03], [-0.96, 5.63, 25.14], [-0.85, 7.68, 23.66], [0.76, 6.47, 22.0], [-9.54, 9.41, 31.05], [-9.47, 11.46, 29.54], [-7.76, 10.3, 28.03], [-9.61, 9.37, 25.13], [-9.53, 11.42, 23.66], [-7.85, 10.26, 22.01], [-7.91, 6.16, 31.05], [-7.84, 8.21, 29.54], [-6.14, 7.05, 28.03], [-7.97, 6.13, 25.0], [-7.93, 8.24, 23.62], [-6.19, 7.14, 21.97]], "relaxed_positions_A": [[-8.12, 4.06, 7.75], [-6.09, 6.09, 7.35], [-6.09, 6.08, 10.32], [-8.12, 4.06, 10.47], [-8.12, 4.06, 13.26], [-6.09, 6.09, 13.26], [-6.08, 6.07, 16.09], [-8.12, 4.06, 16.14], [-8.12, 4.07, 19.02], [-6.07, 6.11, 18.91], [-8.12, 8.12, 7.75], [-6.09, 10.15, 7.35], [-6.09, 10.14, 10.32], [-8.12, 8.12, 10.47], [-8.12, 8.12, 13.26], [-6.09, 10.15, 13.26], [-6.09, 10.15, 16.12], [-8.11, 8.12, 16.19], [-8.01, 8.16, 19.98], [-6.07, 10.16, 18.99], [-8.12, 12.18, 7.75], [-6.09, 14.21, 7.35], [-6.09, 14.2, 10.32], [-8.12, 12.18, 10.47], [-8.12, 12.18, 13.26], [-6.09, 14.21, 13.26], [-6.09, 14.23, 16.09], [-8.11, 12.19, 16.19], [-8.04, 12.28, 20.06], [-6.11, 14.19, 18.91], [-4.06, 4.06, 7.75], [-2.03, 6.09, 7.35], [-2.03, 6.08, 10.32], [-4.06, 4.06, 10.47], [-4.06, 4.06, 13.26], [-2.03, 6.09, 13.26], [-2.02, 6.09, 16.12], [-4.05, 4.06, 16.18], [-4.07, 4.0, 19.09], [-1.93, 6.03, 18.98], [-4.06, 8.12, 7.75], [-2.03, 10.15, 7.35], [-2.03, 10.14, 10.32], [-4.06, 8.12, 10.47], [-4.06, 8.12, 13.26], [-2.03, 10.15, 13.26], [-2.04, 10.14, 16.11], [-4.06, 8.11, 16.19], [-4.14, 8.04, 20.0], [-2.16, 10.08, 18.97], [-4.06, 12.18, 7.75], [-2.03, 14.21, 7.35], [-2.03, 14.2, 10.32], [-4.06, 12.18, 10.47], [-4.06, 12.18, 13.26], [-6.09, 2.03, 13.26], [-2.03, 14.23, 16.09], [-4.06, 12.18, 16.19], [-4.14, 12.16, 20.02], [-2.08, 14.13, 18.92], [-8.12, 16.24, 7.75], [-10.15, 6.09, 7.35], [-10.15, 6.08, 10.32], [-8.12, 16.23, 10.47], [0.0, 0.0, 13.26], [-10.15, 6.09, 13.26], [-10.15, 6.08, 16.1], [-0.01, 0.0, 16.18], [0.01, 0.05, 19.1], [-10.1, 6.18, 18.92], [-0.0, 4.06, 7.75], [-10.15, 10.15, 7.35], [-10.15, 10.14, 10.32], [-0.0, 4.06, 10.47], [0.0, 4.06, 13.26], [2.03, 6.09, 13.26], [-10.14, 10.16, 16.11], [0.01, 4.06, 16.2], [0.3, 4.21, 19.98], [-9.99, 10.25, 18.97], [-0.0, 8.12, 7.75], [2.03, 10.15, 7.35], [2.03, 10.14, 10.32], [-0.0, 8.12, 10.47], [0.0, 8.12, 13.26], [2.03, 10.15, 13.26], [2.03, 10.15, 16.12], [0.0, 8.12, 16.25], [-0.04, 8.11, 19.79], [1.94, 10.18, 18.97], [-0.0, 12.18, 7.75], [-2.03, 2.03, 7.35], [-2.03, 2.02, 10.32], [-0.0, 12.18, 10.47], [0.0, 12.18, 13.26], [-2.03, 2.03, 13.26], [-2.03, 2.03, 16.15], [-0.01, 12.17, 16.21], [-0.21, 12.08, 19.93], [-2.05, 2.0, 19.02], [-6.27, 2.93, 31.17], [-6.2, 4.98, 29.65], [-4.5, 3.82, 28.14], [-6.35, 2.9, 24.99], [-6.29, 4.95, 23.5], [-4.53, 3.81, 21.94], [-2.75, 2.65, 31.17], [-2.68, 4.71, 29.65], [-0.98, 3.54, 28.14], [-2.82, 2.64, 25.1], [-2.84, 4.77, 23.65], [-1.14, 3.5, 22.17], [0.77, 2.38, 31.17], [0.84, 4.44, 29.65], [-9.64, 7.33, 28.14], [0.77, 2.34, 25.09], [0.68, 4.48, 23.69], [-9.8, 7.36, 22.02], [-4.1, 12.13, 31.17], [-4.04, 14.18, 29.65], [-2.33, 13.02, 28.14], [-4.15, 12.12, 25.05], [-4.07, 14.15, 23.47], [-2.28, 12.88, 21.99], [-0.59, 11.86, 31.17], [-4.58, 1.73, 29.65], [1.19, 12.75, 28.14], [-0.62, 11.85, 25.12], [-4.58, 1.74, 23.58], [1.24, 12.67, 22.15], [2.93, 11.59, 31.17], [-1.06, 1.46, 29.65], [-11.53, 4.36, 28.14], [2.96, 11.52, 25.16], [-1.05, 1.4, 23.7], [-11.64, 4.29, 21.96], [-5.73, 15.38, 31.17], [-9.72, 5.25, 29.65], [-8.01, 4.09, 28.14], [-5.73, 15.32, 25.01], [-9.78, 5.15, 23.51], [-8.09, 4.06, 21.87], [-6.0, 9.15, 31.17], [-5.93, 11.21, 29.65], [-4.23, 10.04, 28.14], [-6.12, 9.12, 25.18], [-6.0, 11.14, 23.67], [-4.25, 10.04, 22.05], [-2.48, 8.88, 31.17], [-2.41, 10.94, 29.65], [-0.71, 9.77, 28.14], [-2.57, 8.87, 25.19], [-2.4, 10.88, 23.68], [-0.68, 9.77, 22.04], [1.04, 8.61, 31.17], [1.11, 10.67, 29.65], [2.81, 9.5, 28.14], [0.96, 8.55, 25.2], [1.11, 10.59, 23.73], [2.7, 9.41, 22.12], [-7.62, 12.4, 31.17], [-7.55, 14.45, 29.65], [-5.85, 13.29, 28.14], [-7.69, 12.35, 25.12], [-7.59, 14.38, 23.58], [-5.95, 13.13, 21.99], [-4.38, 5.9, 31.17], [-4.31, 7.96, 29.65], [-2.6, 6.79, 28.14], [-4.54, 5.89, 25.11], [-4.38, 7.98, 23.71], [-2.72, 6.84, 22.12], [-0.86, 5.63, 31.17], [-0.79, 7.69, 29.65], [0.92, 6.52, 28.14], [-0.98, 5.63, 25.17], [-0.88, 7.69, 23.68], [0.74, 6.49, 22.04], [-9.52, 9.42, 31.17], [-9.45, 11.48, 29.65], [-7.74, 10.31, 28.14], [-9.63, 9.37, 25.17], [-9.56, 11.43, 23.67], [-7.87, 10.26, 22.05], [-7.89, 6.17, 31.17], [-7.83, 8.23, 29.65], [-6.12, 7.06, 28.14], [-7.98, 6.11, 25.0], [-7.94, 8.25, 23.67], [-6.2, 7.14, 22.01]], "largest_force_eV_per_A": 0.022}, "notes_on_the_results": {"warnings": ["TiSe₂ has few states at its Fermi level, which its faces, strain or doping can therefore move, and it's calculated without spin–orbit coupling."]}, "run_times": ["structure search with the learned potential PET-MAD and D3 (190 atoms): 222 s on 16 vCPUs (AMD EPYC).", "r²SCAN+rVV10 relaxation of a slab in our DFT code, 3 runs (90 to 190 atoms): 185 to 821 s each on 16 vCPUs (AMD EPYC).", "r²SCAN+rVV10 single point of a slab in our DFT code (190 atoms): 319 s on 60 vCPUs (AMD EPYC).", "r²SCAN+rVV10 single point of a slab in our DFT code, 2 runs (90 to 100 atoms): 135 to 166 s each on 16 vCPUs (AMD EPYC)."]}